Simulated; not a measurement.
{"formula": "C16H14O6Zn", "space_group": "P2_1", "property": "relaxed structure and formation energy", "method": {"name": "r²SCAN+rVV10", "program": "dft", "known_error": "On molecular and organic crystals with hydrogen in our tests, none with a Hubbard U, it put 14 formation energies 0.1 eV per atom below their measured enthalpies, and made volumes 5% too small, on average. Its competing phases and elements may have used any of our builds. Put on one zero, their energies agreed within 0.13 meV per atom in nine of ten, but about one magnetic run in fifty ended in another state."}, "notes": ["The hull is built from a list of measured and predicted phases of these elements, in the same method. Most of those were relaxed by a learned potential and then loosely by DFT, which in a few left the potential's cell as it was.", "The formation energy leaves out zero-point energy, which matters with so much hydrogen.", "An organic compound can lie far above the hull and still keep, since its bonds change only over high barriers.", "The groups are judged by their atoms' distances, and leave out bonds to metals.", "A label such as H1 counts that element's sites, in the structure's order.", "The formation energy is relative to hcp Zn, H₂ molecules, graphite and O₂ molecules.", "Our list of phases has no other structure of this formula, so none was compared.", "The gap in r²SCAN+rVV10 is typically 20 to 30% too narrow, by our tests."], "structure": {"cell": {"a": 5.438, "b": 7.785, "c": 15.788, "beta": 97.69}, "sites": [["Zn", "2a", 0.0051, -0.007, 0.074], ["H", "2a", 0.0303, 0.3519, 0.5915], ["H", "2a", 0.1311, 0.8387, 0.5276], ["H", "2a", 0.2198, 0.6695, 0.2507], ["H", "2a", 0.2183, 0.1991, 0.9318], ["H", "2a", 0.1666, 0.1518, 0.3469], ["H", "2a", 0.2413, 0.7537, 0.8087], ["H", "2a", 0.2547, 0.3473, 0.7356], ["H", "2a", 0.3407, 0.8379, 0.6731], ["H", "2a", 0.3898, 0.3412, 0.8936], ["H", "2a", 0.3394, 0.2888, 0.0978], ["H", "2a", 0.4323, 0.6727, 0.3969], ["H", "2a", 0.3468, 0.3835, 0.2003], ["H", "2a", 0.3846, 0.1558, 0.492], ["H", "2a", 0.373, 0.514, 0.1094], ["C", "2a", 0.0497, 0.9126, 0.5749], ["C", "2a", 0.0727, 0.0044, 0.7211], ["C", "2a", 0.1706, 0.9108, 0.6581], ["C", "2a", 0.1446, 0.5988, 0.3005], ["C", "2a", 0.1708, 0.5048, 0.4484], ["C", "2a", 0.2014, 0.8557, 0.9318], ["C", "2a", 0.2063, 0.4182, 0.6032], ["C", "2a", 0.2635, 0.5984, 0.3835], ["C", "2a", 0.2978, 0.8688, 0.8457], ["C", "2a", 0.3027, 0.5036, 0.5364], ["C", "2a", 0.2934, 0.9892, 0.2105], ["C", "2a", 0.3324, 0.4153, 0.6855], ["C", "2a", 0.3429, 0.0865, 0.3612], ["C", "2a", 0.4395, 0.9986, 0.2959], ["C", "2a", 0.4223, 0.3904, 0.1399], ["C", "2a", 0.4685, 0.0881, 0.4433], ["O", "2a", 0.0871, 0.0683, 0.197], ["O", "2a", 0.1596, 0.9965, 0.9679], ["O", "2a", 0.1749, 0.7126, 0.9654], ["O", "2a", 0.1803, 0.0172, 0.8036], ["O", "2a", 0.2584, 0.3222, 0.9302], ["O", "2a", 0.3641, 0.9013, 0.1506]], "relaxed_in": "r²SCAN+rVV10", "before_relaxation": {"source": "a measured one from the Crystallography Open Database", "space_group": "P2_1", "cell": {"a": 5.696, "b": 7.896, "c": 15.87, "beta": 97.98}, "sites": [["Zn", "2a", 0.0133, 0, 0.0734], ["H", "2a", 0.0672, 0.3651, 0.5937], ["H", "2a", 0.0907, 0.8476, 0.5324], ["H", "2a", 0.206, 0.6638, 0.2624], ["H", "2a", 0.2078, 0.228, 0.9368], ["H", "2a", 0.2131, 0.1364, 0.3471], ["H", "2a", 0.229, 0.7692, 0.8099], ["H", "2a", 0.2684, 0.3583, 0.729], ["H", "2a", 0.2825, 0.8456, 0.6697], ["H", "2a", 0.3487, 0.3394, 0.8948], ["H", "2a", 0.3924, 0.3022, 0.107], ["H", "2a", 0.3997, 0.6604, 0.3986], ["H", "2a", 0.4033, 0.3893, 0.1962], ["H", "2a", 0.4123, 0.1417, 0.4829], ["H", "2a", 0.4227, 0.4991, 0.1152], ["C", "2a", 0.0285, 0.9106, 0.5736], ["C", "2a", 0.0554, 0.004, 0.7184], ["C", "2a", 0.1452, 0.9093, 0.656], ["C", "2a", 0.1468, 0.5985, 0.3034], ["C", "2a", 0.1782, 0.5027, 0.45], ["C", "2a", 0.1812, 0.8613, 0.9289], ["C", "2a", 0.2132, 0.4191, 0.605], ["C", "2a", 0.262, 0.597, 0.3855], ["C", "2a", 0.2729, 0.8715, 0.8434], ["C", "2a", 0.3052, 0.5022, 0.5384], ["C", "2a", 0.3115, 0.9881, 0.208], ["C", "2a", 0.3333, 0.4155, 0.6865], ["C", "2a", 0.3579, 0.0809, 0.359], ["C", "2a", 0.45, 0.9964, 0.2943], ["C", "2a", 0.4625, 0.3924, 0.1425], ["C", "2a", 0.4779, 0.0838, 0.4408], ["O", "2a", 0.1129, 0.0608, 0.195], ["O", "2a", 0.1481, 0.9986, 0.9655], ["O", "2a", 0.1535, 0.7199, 0.962], ["O", "2a", 0.1615, 0.0185, 0.8009], ["O", "2a", 0.2359, 0.3297, 0.9248], ["O", "2a", 0.3849, 0.9086, 0.1483]]}}, "values": {"formation_energy_eV_per_atom": -0.397, "energy_above_hull_meV_per_atom": 160, "cohesive_energy_eV_per_atom": 5.12, "band_gap_eV": 2.8, "gap_is_direct": false, "least_direct_gap_eV": 2.82, "density_g_per_cm3": 1.84, "volume_Å3_per_atom": 8.95, "magnetic_order": "none", "covalent_groups_of_non_metals_per_formula_unit": {"C16H12O5": 1, "H2O": 1}, "dimensions_of_bonding": 2, "is_polar": true, "nearest_neighbours_Å": {"H–O": 0.98, "H–C": 1.08, "C–O": 1.25, "C–C": 1.38, "Zn–O": 1.95}, "neighbours": {"Zn": "5 O (4 at 1.95 to 2.03 and 1 at 2.27 Å) [distorted ZnO₅ square pyramid]", "H1, H2, H3, H5, H6, H7, H8, H10, H11, H12, H13 and H14": "1 C at 1.08 to 1.09 Å", "H4 and H9": "1 O at 0.98 to 0.99 Å, facing 1 O at 1.66 to 1.72 Å (O–H···O 162 to 167°)", "C1, C3, C4, C7, C8, C12, C13 and C16": "1 H at 1.08 Å and 2 C at 1.38 to 1.41 Å (C–C–C 119 to 122°)", "C2": "1 O at 1.36 Å and 2 C at 1.39 Å", "C5, C10 and C14": "3 C at 1.40 to 1.48 Å", "C6 and C11": "2 O at 1.25 to 1.27 Å (119 to 123° apart) and 1 C at 1.47 to 1.53 Å", "C9": "1 H at 1.09 Å, 1 O at 1.44 Å and 2 C at 1.52 and 1.53 Å", "C15": "3 H at 1.09 Å and 1 C at 1.52 Å", "O1, O2 and O3": "1 C at 1.25 to 1.27 Å and 1 Zn at 1.97 to 2.03 Å (C–O–Zn 96 to 134°)", "O4": "2 C at 1.36 and 1.44 Å (119° apart)", "O5": "2 H at 0.98 and 0.99 Å (110° apart) and 1 Zn at 1.95 Å", "O6": "1 C at 1.27 Å and 1 Zn at 2.27 Å (C–O–Zn 84°)"}, "shortest_distances_of_other_pairs_Å": {"Zn–C": 2.49}, "lowest_mixture_of_other_formulas": [{"formula": "H2O", "space_group": "R-3", "share_of_atoms": 0.405, "formation_energy_eV_per_atom": -1.067, "structure_is_from": "the Materials Project"}, {"formula": "C", "share_of_atoms": 0.405}, {"formula": "CH4", "space_group": "I-43m", "share_of_atoms": 0.135, "formation_energy_eV_per_atom": -0.258, "structure_is_from": "the Materials Project"}, {"formula": "ZnO", "space_group": "P6_3mc", "share_of_atoms": 0.054, "formation_energy_eV_per_atom": -1.665, "structure_is_from": "the Materials Project"}], "energy_above_that_mixture_meV_per_atom": 160}, "measured": ["Measured at an unlisted temperature: a = 5.696 Å, b = 7.896 Å, c = 15.870 Å and β = 97.98° (Huang et al., RSC Adv., 2017; COD 7227944). The relaxed volume is 6.3% smaller. In the measured cell, the relaxed fractional coordinates put every atom but H within 0.23 Å of its measured place, and every H within 0.34 Å. A measured place of H is often rough, above all where it was found with X-rays, which hardly see H and put it too near the atom that it is bonded to."], "notes_on_the_results": {"notes": ["DFT reaches this structure both by itself and after a learned potential has taken the relaxation's first steps. No distortion of lower symmetry was looked for, except any that an order of spins or orbitals brings, so the crystal may be unstable against one.", "Its volume ends 6% smaller than in the measured structure from which it began. The calculation leaves out thermal and zero-point expansion.", "The strongest bonds, judged by their lengths, form layers, and the shortest contact between those is H–O at 1.66 Å. Between atoms other than H it is O–O at 2.63 Å.", "No moments survive from a start with parallel spins.", "The band gap is indirect, from the zone-boundary point k = (0.5, 0, −0.5) to a point near k = (0.33, 0, 0). At their nearest, the two edges' k-points lie 0.26 Å⁻¹ apart. The least direct gap lies at a point near k = (0.38, 0, −0.29). Here k is in the reciprocal axes of the conventional cell."]}, "run_times": {"relaxation_and_ground_state": ["The learned potential PET-MAD, first guess at the structure, which DFT may not use (74 atoms): 60 s on 4 vCPUs (AMD EPYC).", "r²SCAN+rVV10 single point, 2 runs (74 atoms, 16 k-points, spin-polarised): 22 to 24 s each on 16 vCPUs (AMD EPYC).", "r²SCAN+rVV10 relaxation, 5 runs (74 atoms): from 16 s (16 k-points, 2 steps) to 70 s (16 k-points, 16 steps) on 16 vCPUs (AMD EPYC), summing to 3.5 min.", "r²SCAN+rVV10 single point with band energies, 3 runs (74 atoms, 16 k-points): from 18 s (bands at 11 k-points) to 46 s (bands at 61 k-points) on 16 vCPUs (AMD EPYC), summing to 92 s.", "Together these used 96 vCPU-minutes."]}}